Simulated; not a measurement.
{"formula": "MoSe2", "space_group": "P6_3/mmc", "property": "point defect", "of": {"defect": "Mo on Se's site"}, "method": {"name": "r²SCAN+rVV10 supercell at one k-point, searched from several starting structures in PBEsol, corrected for its size, and set against HSE06's band edges", "program": "VASP 6.6.1, with our DFT code for the band edges and the permittivity, and pydefect 0.10.1 for the correction", "known_error": "This sort of defect wasn't checked systematically, but donors' levels deeper than 0.1 eV were 0.4 eV from measured ones on average, and anion vacancies' 0.6 eV; formation energies were 0.5 eV off for Schottky and Frenkel pairs, nearly all in halides, and a like calculation of neutral oxygen vacancies was 0.8 eV off."}, "notes": ["Charges from +2 to −2 were calculated, in a supercell of 54 atoms whose images lie 9.9 Å apart. There, at one mean-value k-point, away from Γ, VASP relaxed 22 defect structures with PBEsol, and then, with r²SCAN+rVV10, the best at each charge that the defect held. A relaxation stops, often at its first step in the second functional, once it is predicted to gain under 4 meV more in the first or 8 meV in the second, and that gain is counted. One that runs out of steps may have up to 50 meV left. The size correction (after Kumagai and Oba) uses a static permittivity of 6.5 to 16.3 by axis.", "Where Mo has a partly filled d or f shell, its levels are less sure, since r²SCAN misplaces such a shell.", "The remaining notes are on the crystal's structure and ground state.", "A real form can lie above another if it is made at high pressure or temperature. DFT can also misrank two forms, as r²SCAN puts rutile above anatase, and hcp Co above bcc."], "caution": "Some of these results are doubtful; see the notes after them.", "structure": {"cell": {"a": 3.309, "c": 13.224}, "sites": [["Mo", "2b", 0, 0, 0.25], ["Se", "4f", "1/3", "2/3", 0.1248]], "relaxed_in": "r²SCAN+rVV10", "starting_structure": "a calculated one from the Materials Project"}, "values": {"host_band_gap_eV": 1.48, "stable_charges": [1, 0, -1], "transition_levels": [{"charges": "+1/0", "above_valence_band_eV": 0.54, "below_conduction_band_eV": 0.94}, {"charges": "0/-1", "above_valence_band_eV": 0.93, "below_conduction_band_eV": 0.55}], "formation_energy_with_fermi_level_at_valence_band_top_eV": {"+2": 3.3, "+1": 3.15, "0": 3.69, "-1": 4.61, "-2": 7.08}, "formation_energy_with_fermi_level_in_mid_gap_eV": 3.69, "growth_for_these_energies": {"favours_the_defect": "most", "chemical_potentials_from_elements_at_0_K_eV": {"Mo": 0.0, "Se": -1.12}, "in_equilibrium_with": ["elemental Mo"]}, "opposite_growth": {"chemical_potentials_from_elements_at_0_K_eV": {"Mo": -2.24, "Se": 0.0}, "in_equilibrium_with": ["elemental Se"], "adds_to_formation_energy_eV": 3.37}, "unpaired_electrons": {"+1": 1, "0": 2, "-1": 3}, "capture_of_a_carrier": {"charge_before": -1, "captures": "hole", "zero_phonon_line_eV": 0.93, "relaxation_energy_eV": 0.07, "mean_phonon_energy_meV": null, "huang_rhys_factor": null, "classical_barrier_to_nonradiative_capture_eV": null, "emission_peak_if_radiative_eV": 0.86, "emission_width_at_300_K_eV": 0.14}}, "ground_state": {"method": "r²SCAN+rVV10", "program": "our DFT code", "energy_above_hull_meV_per_atom": 6, "magnetic_order": "none"}, "notes_on_the_results": {"notes": ["The perfect crystal gains by a distortion that a defect or a carrier set off in another calculation, so it is probably unstable at 0 K, and these numbers are for the undistorted form.", "Aligned by the mean electrostatic potential, HSE06's valence-band top lies 0.22 eV below r²SCAN+rVV10's, and its conduction-band bottom 0.20 eV above r²SCAN+rVV10's, whose gap is 1.05 eV with the supercell's settings. Unless it is said below, a deep level stays put while those edges move, so its depth changes by that edge's shift.", "At a charge of 0, with two unpaired electrons and 62% of the atoms' spin on one Mo, it has 3 Mo at 2.62 to 2.74 Å and 2 Se at 3.15 to 3.19 Å, where Se had 3 Mo at 2.53 Å and 2 Se at 3.31 Å, and lies 0.4 Å off the site. At a charge of −1, with three unpaired electrons and 64% of the atoms' spin on one Mo, it has 3 Mo at 2.72 to 2.80 Å and 5 Se at 3.20 to 3.30 Å, where Se had 3 Mo at 2.53 Å and 5 Se at 3.31 Å, and lies 0.4 Å off the site. At a charge of +1, with one unpaired electron and 67% of the atoms' spin on one Mo, it has 3 Mo at 2.61 to 3.10 Å and 3 Se at 2.66 to 2.99 Å, where Se had 3 Mo at 2.53 Å, and lies 0.9 Å off the site.", "At a charge of −1 the defect can capture a hole from the valence-band top, which frees 0.93 eV. The atoms then move, by 1.8 amu^½ Å in mass-weighted distance, and give 0.07 eV to phonons, so the emission peaks at 0.86 eV. They relax too little within the cell for the phonons' energy to be told from noise, but by a classical estimate the band is 0.14 eV wide at half its height at 300 K. As it came, that energy is 18 meV, for a Huang–Rhys factor of 3.9, which is only for information. The two states' parabolas cross 2.6 eV up, which is the classical barrier to capture without light. Any error in HSE06's gap passes into these energies. With so little relaxation the barrier can't be told from noise either. In our tests in GaN, this method's emission peaks were 0.15 to 0.9 eV too low.", "At a charge of −2, where it isn't stable, the last carriers may be the band's own, which only so small a cell holds near the defect. Each charge's spin was chosen in PBEsol, at a k-point that splits degenerate levels, so a higher one may be the true one. An electron that might trap itself beside it wasn't sought. Only the nearest neighbours are listed, so longer bonds may be left out.", "The remaining notes are on the crystal's structure and ground state.", "The crystal lies 6 meV per atom above another structure of this formula, one from the Materials Project in space group R3m.", "At its size, the gap in r²SCAN+rVV10 is typically 20 to 40% too narrow, by our tests, and can be under half the real one."]}, "run_times": {"this_property": ["Our DFT code, r²SCAN single point, 2 runs (6 atoms): 4 s (98 k-points) and 5 s (363 k-points) on 4 vCPUs (Intel Xeon).", "Our DFT code, r²SCAN single point with band energies, 4 runs (6 atoms): from 3 s (98 k-points, bands at 22 k-points) to 7 s (98 k-points, bands at 70 k-points) on 4 vCPUs, summing to 19 s.", "Our DFT code, HSE06 single point with band energies (6 atoms, 128 k-points, bands at 3 k-points): 32 s on 16 vCPUs (AMD EPYC).", "Our DFT code, r²SCAN DFPT Γ-point phonons, permittivity and Born charges with their ground state (6 atoms, 128 k-points, 128-point k-mesh for the density and further k-points of its own for the field's response): 53 s on 4 vCPUs (AMD EPYC).", "pydefect, finite-size charge corrections, 24 runs: 2 to 3 s each on 4 vCPUs, summing to 52 s.", "Its runs, timed or not, include those on the perfect crystal, and any on an element, but not those behind its hull of competing phases."]}}